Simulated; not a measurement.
{"formula": "NiSnF4", "space_group": "C2", "property": "effective masses", "method": {"name": "r²SCAN+U+rVV10 without spin–orbit coupling or phonons, as the bare bands' conductivity masses, averaged over each edge's carriers at 300 K", "program": "The DFT code and BoltzTraP2 26.3.1", "known_error": "We have no test on magnets, whose masses depend strongly on the functional and the U."}, "notes": ["The layers lie in the bc plane.", "By the lengths of its bonds it only just counts as layered, so the mass within its layers needn't be that of separate sheets.", "A carrier's mass is the harmonic mean over directions.", "The distance to the next band is the least at one k-point, among the states within 0.1 eV of the edge.", "A density-of-states mass is that of one band with both spins which would hold as many carriers.", "The moments are held in their order, which a real crystal may have lost at 300 K. Another order, even of nearly the same energy, can halve or double a heavy mass.", "These masses can depend strongly on the U, and with the same U two codes differed by a quarter in one of our tests. Real carriers in such a crystal may hop as small polarons, which are left out.", "Coordinates of k are in the reciprocal axes of the conventional cell.", "The remaining notes are on the crystal's structure and ground state.", "In our tests on five chlorides and bromides, the gap in r²SCAN with a U was up to 1.5 eV too narrow. We have tested no fluoride, whose gap may be several eV too narrow.", "r²SCAN+U+rVV10 can choose the wrong magnetic order, or give one to a crystal that really has none."], "caution": "The crystal's structure or ground state is in some doubt; see the notes after the results.", "structure": {"cell": {"a": 13.128, "b": 5.446, "c": 4.887, "beta": 109.1}, "sites": [["Ni", "2a", 0, 0, 0], ["Ni", "2b", 0, 0.4713, 0.5], ["Sn", "4c", 0.2127, 0.6195, 0.237], ["F", "4c", 0.057, 0.7301, 0.2949], ["F", "4c", 0.0661, 0.2432, 0.2983], ["F", "4c", 0.1403, 0.455, 0.8318], ["F", "4c", 0.1515, 0.9372, 0.9743]], "relaxed_in": "r²SCAN+U+rVV10 (U = 2.4 eV on Ni)", "starting_structure": "a calculated one from the Alexandria database"}, "values": {"electron_mass_mₑ": 1.4, "electron_masses_by_direction_mₑ": {"along b": 0.8, "at 4° from c": 1.4, "at 4° from the normal to the bc plane": 5.4}, "electron_mass_within_layers_mₑ": 1.0, "electron_density_of_states_mass_mₑ": 2.9, "effective_density_of_conduction_states_at_300_K_per_cm3": 1.3e+20, "conduction_bottom_at": "near k = (0.02, 0.31, −0.49)", "distance_to_the_next_conduction_band_of_its_spin_eV": 0.46, "distance_to_the_conduction_bottom_of_the_other_spin_eV": 0.05, "hole_mass_mₑ": 1.6, "hole_masses_by_direction_mₑ": {"along b": 0.73, "along c": 1.9, "normal to the bc plane": 34}, "hole_mass_within_layers_mₑ": 1.1, "hole_density_of_states_mass_mₑ": 2.7, "effective_density_of_valence_states_at_300_K_per_cm3": 1.1e+20, "valence_top_at": "zone-boundary point k = (1, 0, 0)", "distance_to_the_next_valence_band_of_its_spin_eV": 1.03, "distance_to_the_valence_top_of_the_other_spin_eV": 0.02}, "ground_state": {"method": "r²SCAN+U+rVV10", "program": "dft", "energy_above_hull_meV_per_atom": 47, "magnetic_order": "ferrimagnetic"}, "notes_on_the_results": {"notes": ["The remaining notes are on the crystal's structure and ground state.", "Another structure of this formula, one from Alexandria in space group P-1, lies 31 meV per atom below the crystal.", "Its opposed Ni moments are equal, as in an antiferromagnet, and it counts as ferrimagnetic only because no symmetry relates their sites."]}, "run_times": {"this_property": ["r²SCAN+U+rVV10 single point with band energies, 6 runs (12 atoms, 240 k-points, spin-polarised): from 17 s (bands at 1 k-point) to 49 s (bands at 320 k-points) on 16 vCPUs (AMD EPYC), summing to 3.6 min.", "BoltzTraP2, band interpolation and Boltzmann transport (12 atoms, 6 bands, 597 irreducible k-points): 8 s on 4 vCPUs (AMD EPYC).", "Together these used 58 vCPU-minutes."]}}